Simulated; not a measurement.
{"formula": "C10H6AgNO2", "space_group": "P-1", "property": "Bader charges", "method": {"name": "r²SCAN+rVV10, with Bader's analysis of the density", "program": "our DFT code", "known_error": "In our tests on over 100 crystals, our DFT code's and VASP's mean charges of an element differed by 0.01 e in the median, and by about 0.3 e at most, in perchlorates, where our DFT code's match a calculation with all the electrons."}, "notes": ["Sites are numbered by element in the order of the structure's list, and are given only where an element's atoms differ by 0.05 e or more.", "A Bader charge is not an oxidation state: in a salt it's usually smaller, and in an alloy it also counts how the atoms share the space.", "Our own script averages the atoms' charges, and gives any maximum of the density on a bond between two like atoms of a non-metal or metalloid to those atoms.", "The remaining notes are on the crystal's structure and ground state.", "r²SCAN+rVV10 puts Cu's and Ag's filled d levels too high, so such a compound's gap is typically 0.6 to 1.1 eV too narrow, and can close."], "caution": "The crystal's structure or ground state is in some doubt; see the notes after the results.", "values": {"mean_charges_e": {"Ag": 0.63, "C": 0.27, "O": -1.23, "N": -1.3, "H": 0.08}, "charges_of_unlike_sites_e": {"C1": -0.01, "C2": -0.04, "C3": 0.61, "C4": 0.49, "C5": -0.01, "C6": 1.74, "C7": -0.03, "C8": -0.04, "C9": -0.03, "C10": -0.03, "C11": 1.73, "C12": 0.61, "C13": -0.03, "C14": -0.01, "C15": -0.03, "C16": -0.03, "C17": -0.03, "C18": -0.04, "C19": 0.5, "C20": -0.01, "H1": 0.08, "H2": 0.14, "H3": 0.11, "H4": 0.05, "H5": 0.04, "H6": 0.05, "H7": 0.13, "H8": 0.03, "H9": 0.06, "H10": 0.05, "H11": 0.08, "H12": 0.11}, "mean_basin_volumes_Å3": {"Ag": 19.3, "C": 9.4, "O": 15.1, "N": 12.5, "H": 6.4}}, "structure": {"cell": {"a": 7.982, "b": 8.407, "c": 12.176, "alpha": 88.34, "beta": 100, "gamma": 95.98}, "sites": [["Ag", "2i", 0.1138, 0.068, 0.0966], ["Ag", "2i", 0.2891, 0.8937, 0.9668], ["C", "2i", 0.0476, 0.5616, 0.2022], ["C", "2i", 0.0296, 0.4481, 0.7051], ["C", "2i", 0.066, 0.4181, 0.1503], ["C", "2i", 0.0519, 0.7381, 0.7182], ["C", "2i", 0.0813, 0.5996, 0.6625], ["C", "2i", 0.1091, 0.7175, 0.153], ["C", "2i", 0.0974, 0.8913, 0.6758], ["C", "2i", 0.1583, 0.6195, 0.5663], ["C", "2i", 0.1688, 0.9058, 0.5807], ["C", "2i", 0.1998, 0.7695, 0.5254], ["C", "2i", 0.3263, 0.2399, 0.9132], ["C", "2i", 0.3557, 0.5394, 0.9071], ["C", "2i", 0.342, 0.2786, 0.4018], ["C", "2i", 0.3875, 0.3945, 0.862], ["C", "2i", 0.3682, 0.1414, 0.3458], ["C", "2i", 0.3935, 0.4282, 0.3643], ["C", "2i", 0.4727, 0.4027, 0.7731], ["C", "2i", 0.4502, 0.1544, 0.2549], ["C", "2i", 0.4921, 0.6933, 0.7836], ["C", "2i", 0.4756, 0.4462, 0.2702], ["O", "2i", 0.0949, 0.8439, 0.202], ["O", "2i", 0.1713, 0.7071, 0.0655], ["O", "2i", 0.224, 0.2491, 0.9798], ["O", "2i", 0.3824, 0.1142, 0.8859], ["N", "2i", 0.0193, 0.2747, 0.1875], ["N", "2i", 0.4061, 0.6826, 0.8716], ["H", "2i", 0.0493, 0.3399, 0.6647], ["H", "2i", 0.1215, 0.4225, 0.0752], ["H", "2i", 0.0732, -0.0047, 0.7192], ["H", "2i", 0.1811, 0.5135, 0.5247], ["H", "2i", 0.2022, 0.0236, 0.5476], ["H", "2i", 0.2556, 0.7835, 0.4502], ["H", "2i", 0.2864, 0.5351, 0.9763], ["H", "2i", 0.2779, 0.2659, 0.4737], ["H", "2i", 0.3217, 0.0241, 0.3736], ["H", "2i", 0.3726, 0.535, 0.4059], ["H", "2i", 0.4997, 0.2938, 0.7366], ["H", "2i", 0.476, 0.0495, 0.213]], "relaxed_in": "r²SCAN+rVV10", "starting_structure": "a measured one from the Crystallography Open Database"}, "ground_state": {"method": "r²SCAN+rVV10", "program": "our DFT code", "energy_above_hull_meV_per_atom": 229, "magnetic_order": "none"}, "notes_on_the_results": {"notes": ["The basins leave out 3% of the cell, where the density is under 0.001 electrons per bohr³.", "The remaining notes are on the crystal's structure and ground state.", "The crystal's relaxation moved far from the starting structure.", "Its volume ends 6% smaller than in the measured structure from which it began. The calculation leaves out thermal and zero-point expansion."]}, "run_times": {"this_property": ["Our DFT code, r²SCAN+rVV10 single point with Bader charges (80 atoms, 60 k-points): 74 s on 16 vCPUs (AMD EPYC)."]}}